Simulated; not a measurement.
{"material": "amorphous In₄₃Ga₃₇Al₁₃Zn₇ oxide", "nominal_atomic_percent": {"Al": 5.27, "Ga": 15.01, "In": 17.44, "O": 59.43, "Zn": 2.84}, "how_its_cells_were_made": "The learned potential PET-MAD-S 1.6 cooled 6 melts of about 101 atoms (starting temperature 3200 to 3700 K) at 70 to 210 K/ps, with its pressure corrected to DFT's, to 45% of their starting temperature, and then to 300 K in a few ps. VASP, in r²SCAN+rVV10 without spin, then relaxed each glass's atoms and volume at 0 K. Springs kept the hot anions from pairing. So fast a quench leaves more disorder than a real glass has, and the composition may really crystallise or unmix.", "cell": "Number 3 of 6. One cell's values scatter about the glass's.", "atoms_in_the_cell": {"Al": 5, "Ga": 15, "In": 18, "O": 60, "Zn": 3}, "structure": {"method": "A learned potential's quench, last relaxed in r²SCAN+rVV10 by our DFT code.", "cubic_cell_side_angstrom": 10.781, "positions_angstrom": {"Al": [[6.46, 3.85, 1.2], [9.17, 4.02, 10.52], [0.36, 1.79, 0.14], [6.27, 6.3, 3.91], [1.38, 4.45, 2.36]], "Ga": [[8.49, 8.28, 6.01], [8.0, 4.05, 5.56], [5.0, 5.04, 6.17], [0.74, 1.76, 7.18], [0.73, 1.59, 3.85], [7.33, 9.04, 8.71], [8.64, 0.53, 5.49], [3.4, 7.71, 4.75], [2.47, 0.15, 2.17], [3.42, 2.4, 0.08], [4.37, 3.72, 3.14], [0.31, 9.08, 4.27], [1.9, 4.14, 5.32], [10.46, 4.83, 7.2], [5.91, 1.89, 5.7]], "In": [[3.69, 2.95, 7.95], [9.16, 2.98, 2.61], [9.34, 10.36, 2.55], [6.97, 8.07, 1.19], [4.79, 10.77, 8.6], [7.82, 0.89, 0.0], [7.11, 5.81, 8.87], [2.95, 0.08, 5.56], [0.99, 7.54, 6.67], [9.83, 7.46, 9.33], [5.86, 0.72, 2.74], [9.44, 6.45, 3.56], [4.43, 5.78, 0.64], [1.46, 9.47, 9.93], [1.21, 7.45, 1.84], [4.2, 7.52, 8.31], [1.54, 5.34, 9.97], [5.96, 9.48, 5.69]], "O": [[6.66, 10.66, 9.46], [8.61, 4.62, 7.2], [2.67, 3.62, 9.64], [7.42, 10.1, 1.68], [0.46, 6.1, 8.28], [5.47, 5.97, 7.68], [8.28, 7.52, 7.79], [2.64, 1.14, 3.78], [0.7, 7.4, 10.62], [8.94, 9.41, 9.76], [0.18, 5.69, 2.44], [1.81, 7.78, 3.84], [6.78, 0.35, 4.59], [9.67, 1.19, 1.06], [2.47, 1.23, 7.34], [3.53, 9.36, 9.51], [8.37, 2.64, 9.68], [0.98, 2.52, 5.45], [6.06, 4.8, 10.52], [7.78, 2.24, 6.06], [5.2, 2.38, 4.04], [0.37, 8.83, 8.24], [4.89, 0.52, 6.52], [2.0, 1.48, 0.85], [5.67, 4.96, 2.54], [5.59, 8.94, 7.73], [0.66, 10.63, 3.03], [7.55, 6.81, 2.72], [10.18, 8.33, 2.64], [8.96, 5.58, 9.79], [10.05, 7.49, 5.39], [6.93, 2.1, 1.58], [0.49, 0.59, 9.59], [4.93, 7.64, 1.51], [3.22, 4.44, 6.51], [0.08, 3.58, 0.01], [2.66, 4.24, 3.63], [8.27, 4.2, 1.24], [6.96, 7.72, 5.07], [7.89, 9.92, 6.8], [9.04, 4.44, 4.14], [4.46, 3.23, 1.33], [6.71, 7.68, 9.97], [5.46, 3.26, 6.89], [4.3, 0.02, 1.64], [9.88, 0.91, 6.99], [4.58, 6.34, 4.6], [3.33, 6.49, 9.8], [0.51, 2.95, 2.61], [6.52, 4.94, 5.07], [0.64, 5.38, 5.72], [4.18, 9.38, 4.6], [2.39, 5.37, 1.21], [9.48, 1.42, 3.94], [9.26, 9.75, 4.63], [2.13, 9.32, 1.18], [4.49, 1.76, 9.53], [1.24, 9.67, 5.75], [3.02, 7.56, 6.59], [0.03, 3.23, 8.0]], "Zn": [[9.93, 10.39, 8.4], [4.08, 9.11, 0.67], [8.8, 2.54, 7.85]]}}, "density": {"method": "The volume that VASP's r²SCAN+rVV10 gave after the learned potential's quench.", "known_error": "It was 4% from the measured density (root mean square) in 45 oxide glasses and dense films.", "g_per_cm3": 5.84}, "thermal_conductivity": {"method": "Calculated by the harmonic theory of Allen and Feldman, in r²SCAN+rVV10 without spin, by our plane-wave PAW DFT code. That relaxed the cell's atoms again at its volume, to 0.003 eV/Å, and found its force constants by perturbation theory, at 500 eV and Γ. They were interpolated to 4×4×4 wavevectors, with the long-ranged forces of the Born charges. A mode's diffusivity sums its couplings to the others by the heat flux, and we gave that sum's delta function a Gaussian's standard deviation of 1.1 meV, which is four spacings of the lower half of the modes. The modes have Bose–Einstein statistics, and the structure is frozen at every temperature. Anharmonicity, the long free paths of sound waves, any electrons' heat and a film's interfaces are left out.", "known_error": "It usually reads low, and it failed its check on films. For about 55 bulk oxide glasses at room temperature, it gave a median 0.8 of the measured value, and 0.65 to 1.1 for eight in ten. About a quarter of those were measured as diffusivities, which we multiplied by our own heat capacities. For 19 oxide and nitride films the median was 0.8 too, but that range was 0.5 to 1.6, and it predicted the changes between one laboratory's films no better than assuming none. In–Zn and In–Ga–Zn oxides read 0.45 to 0.75, and no oxide of Hf or Zr could be checked. Other temperatures are nearly unchecked, and the cold values can be much lower still, as Si₃N₄'s was at 100 K.", "at_300_k_w_per_m_k": 0.797, "along_x_y_and_z_at_300_k_w_per_m_k": [0.829, 0.773, 0.788], "by_temperature_w_per_m_k": {"100 K": 0.428, "150 K": 0.575, "200 K": 0.677, "250 K": 0.747, "300 K": 0.797, "400 K": 0.857, "500 K": 0.89, "600 K": 0.91}}, "dielectric_response": {"method": "Perturbation theory in r²SCAN+rVV10 by our DFT code, on a shifted 2×2×2 mesh, with the ions' part from the harmonic modes at Γ. One soft mode can dominate that part in a cell.", "known_error": "These weren't themselves checked against measurements. In 356 oxide cells both constants were a median 2% above those of a method in VASP, whose static constant erred by about 25% against measured oxides. That one was 1.6 to 1.8 times too high for five of nine films with much La or Zr, and only 0.4 to 0.6 of the four highest measured constants, those of Nb₂O₅, SrTa₂O₆, LaLuO₃ and a bismuth borate.", "electronic_dielectric_constant": 3.91, "static_dielectric_constant": 12.2, "mean_born_charges_e": {"Al": 2.92, "Ga": 2.94, "In": 3.21, "O": -2.04, "Zn": 2.06}}, "notes_on_the_results": {"remarks": ["1 of the 6 melts showed Bragg peaks at first, and ended amorphous only when cooled again, faster."]}, "run_times": ["r²SCAN+rVV10 relaxation, perturbation theory with a field and Allen–Feldman sums in our DFT code (101 atoms): 598 s on 16 vCPUs (AMD EPYC)."]}